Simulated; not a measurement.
{"formula": "NaSr3Gd(PO4)3F", "space_group": "P-3", "property": "phonon spectrum", "method": {"name": "harmonic phonons by finite displacements in r²SCAN", "program": "The DFT code for the forces and phonopy 4.13 for the interpolation, with our own scripts for the force constants and sums", "known_error": "In our tests of r²SCAN on magnetic insulators, mostly with a U, the highest optical frequency at Γ, without any longitudinal shift, was typically 1% from the measured one and at worst 35% (17 crystals), and the entropy, which lacks the spins' part, up to 22% too low (4)."}, "notes": ["The force constants are from frozen waves at 4 distinct wavevectors, on a superlattice that is at least 14 Å across.", "The LO–TO splitting is from Born charges and ε∞ found by perturbation theory with PBEsol, on the crystal as relaxed in PBEsol, so the longitudinal modes and the highest frequency are less sure than the rest.", "The sums over the modes are given whether or not the crystal survives to each temperature, and leave out anharmonicity, thermal expansion and the spins' part.", "An instability between the calculated wavevectors could be missed, as could a weak one to a uniform strain.", "The Debye temperature is that of a Debye spectrum with the same mean frequency, and can lie far from the usual one, which rests on the sound waves.", "The dispersion's lines are in the reciprocal axes of the conventional cell, and run from Γ up to the wave that doubles the primitive cell. A point with * is interpolated, which is least sure for the lowest branches, and can make a real mode imaginary. At ζ = 0 the longitudinal modes have their shift for that direction. Only the lowest and the highest modes are listed, and … stands for the rest.", "The remaining notes are on the crystal's structure and ground state.", "The gap in r²SCAN is typically 20 to 30% too narrow, by our tests.", "r²SCAN can choose the wrong magnetic order, or give one to a crystal that really has none."], "caution": "The crystal's structure or ground state is in some doubt; see the notes after the results.", "structure": {"cell": {"a": 9.553, "c": 7.138}, "sites": [["Na", "2d", "1/3", "2/3", 0.0237], ["Sr", "6g", 0.022, 0.2593, 0.2397], ["Gd", "2d", "1/3", "2/3", 0.5239], ["P", "6g", 0.0308, 0.4058, 0.7413], ["O", "6g", 0.0463, 0.3032, 0.8962], ["O", "6g", 0.1058, 0.3799, 0.5608], ["O", "6g", 0.1309, 0.5889, 0.7797], ["O", "6g", 0.1494, 0.6481, 0.2828], ["F", "2c", 0, 0, 0.2893]], "relaxed_in": "r²SCAN", "starting_structure": "a calculated one from the Materials Project"}, "values": {"has_imaginary_modes": false, "highest_frequency_cm-1": 1134, "optical_frequencies_at_gamma_cm-1": [61, 61, 80, 84, 84, 86, 87, 87, 101, 106, 106, 106, 106, 116, 116, 119, 122, 128, 128, 128, 129, 141, 147, 147, 150, 150, 154, 162, 163, 163, 165, 165, 172, 179, 179, 179, 182, 182, 182, 192, 192, 194, 194, 199, 205, 206, 206, 206, 215, 217, 217, 221, 221, 226, 226, 238, 241, 241, 248, 248, 250, 253, 253, 262, 268, 306, 306, 315, 315, 403, 403, 404, 405, 405, 445, 446, 446, 449, 457, 457, 476, 534, 534, 535, 555, 556, 556, 570, 570, 573, 579, 579, 581, 595, 595, 605, 605, 606, 616, 951, 951, 952, 952, 952, 954, 998, 1005, 1005, 1007, 1007, 1015, 1032, 1032, 1037, 1037, 1057, 1059, 1059, 1063, 1093, 1093, 1098, 1131], "frequencies_at_zone_boundary_cm-1": {"M": [48, 54, 57, 61, 72, 74, 87, 89, 91, 96, 98, 101, 102, 106, 107, 108, 114, 116, 116, 119, 122, 127, 131, 133, 136, 138, 143, 144, 147, 147, 152, 158, 162, 166, 168, 172, 176, 177, 179, 181, 183, 186, 190, 195, 196, 200, 201, 201, 207, 207, 207, 218, 220, 223, 226, 227, 229, 231, 236, 241, 243, 247, 256, 257, 261, 262, 263, 275, 306, 308, 318, 339, 400, 401, 403, 409, 423, 432, 442, 444, 446, 456, 469, 475, 535, 535, 536, 555, 555, 556, 568, 570, 578, 579, 581, 583, 594, 605, 608, 609, 612, 613, 950, 950, 951, 953, 954, 954, 999, 1000, 1003, 1009, 1015, 1019, 1031, 1034, 1040, 1047, 1060, 1061, 1067, 1068, 1088, 1115, 1123, 1134], "A": [51, 51, 64, 64, 85, 85, 87, 96, 96, 103, 106, 108, 114, 114, 116, 117, 118, 118, 121, 121, 126, 127, 127, 144, 146, 146, 152, 156, 156, 160, 160, 160, 161, 161, 163, 172, 172, 172, 176, 182, 182, 191, 191, 194, 196, 199, 199, 203, 208, 208, 208, 208, 208, 209, 227, 228, 228, 230, 234, 234, 243, 243, 251, 252, 255, 255, 268, 269, 307, 307, 314, 314, 402, 402, 405, 405, 416, 434, 449, 449, 454, 454, 462, 466, 541, 541, 547, 547, 551, 557, 573, 573, 574, 579, 579, 583, 594, 594, 604, 604, 611, 619, 950, 950, 952, 952, 952, 954, 1002, 1002, 1013, 1013, 1013, 1032, 1032, 1039, 1043, 1043, 1057, 1057, 1077, 1095, 1096, 1096, 1100, 1116], "L": [64, 71, 76, 80, 85, 87, 89, 93, 96, 96, 99, 101, 102, 113, 113, 116, 118, 118, 124, 124, 128, 131, 134, 135, 141, 142, 151, 151, 154, 156, 159, 160, 163, 164, 165, 169, 170, 177, 178, 183, 184, 185, 192, 192, 195, 200, 201, 201, 206, 208, 210, 210, 211, 212, 224, 226, 227, 229, 232, 234, 239, 243, 246, 253, 256, 265, 267, 272, 308, 312, 314, 319, 401, 405, 408, 408, 420, 424, 444, 446, 450, 452, 470, 472, 539, 541, 546, 547, 551, 551, 570, 573, 578, 579, 582, 583, 593, 601, 605, 607, 611, 612, 950, 950, 951, 952, 953, 954, 1000, 1001, 1006, 1015, 1021, 1029, 1032, 1037, 1044, 1052, 1058, 1060, 1070, 1074, 1082, 1109, 1119, 1119]}, "dispersion_cm-1": {"(ζ, 0, 0)": {"ζ = 0": [0, 0, 0, 61, 61, 80, 84, 86, 87, 87, 89, 101, 106, 106, 106, 107, 116, 116, 119, 122, 128, "…", 1069, 1093, 1098, 1130, 1131], "ζ = 1/4*": [26, 31, 54, 62, 66, 78, 79, 85, 88, 93, 97, 99, 102, 105, 108, "…", 1069, 1091, 1105, 1128, 1132], "ζ = 1/2": [48, 54, 57, 61, 72, 74, 87, 89, 91, 96, 98, 101, 102, 106, 107, "…", 1068, 1088, 1115, 1123, 1134]}, "(ζ, ζ, 0)": {"ζ = 0": [0, 0, 0, 61, 61, 80, 84, 86, 87, 87, 89, 101, 106, 106, 106, 107, 116, 116, 119, 122, 128, "…", 1069, 1093, 1098, 1130, 1131], "ζ = 1/3*": [56, 57, 57, 67, 67, 71, 86, 86, 90, 95, 101, 101, 105, 105, 106, 108, 114, 114, 116, 121, 125, 125, "…", 1058, 1064, 1064, 1080, 1080, 1120, 1120, 1131], "ζ = 1/2": [48, 54, 57, 61, 72, 74, 87, 89, 91, 96, 98, 101, 102, 106, 107, "…", 1068, 1088, 1115, 1123, 1134]}, "(0, 0, ζ)": {"ζ = 0": [0, 0, 0, 61, 61, 84, 84, 84, 86, 87, 87, 101, 106, 106, 106, 106, 116, 116, 119, 123, 128, 128, 129, 130, "…", 1063, 1093, 1093, 1098, 1099, 1131], "ζ = 1/4*": [31, 31, 64, 64, 67, 84, 85, 85, 97, 97, 99, 104, 104, 104, 114, 114, 116, 120, 120, 121, 128, 128, 131, "…", 1069, 1094, 1094, 1097, 1100, 1124], "ζ = 1/2": [51, 51, 64, 64, 85, 85, 87, 96, 96, 103, 106, 108, 114, 114, 116, 117, 118, 118, 121, 121, 126, 127, 127, "…", 1077, 1095, 1096, 1096, 1100, 1116]}}, "density_of_states": {"bin_width_cm-1": 100, "percent_of_modes": [9, 28, 17, 3, 9, 10, 4, 0, 0, 5, 11, 2]}, "mean_frequency_cm-1": 418, "mean_frequency_by_element_cm-1": {"Na": 169, "Sr": 140, "Gd": 134, "P": 646, "O": 490, "F": 240}, "debye_temperature_of_the_mean_frequency_K": 802, "widest_gap_cm-1": 331, "branch_groups": [{"branches": 68, "range_cm-1": [0, 294], "kinetic_energy_percent": {"O": 44, "Sr": 26}}, {"branches": 4, "range_cm-1": [306, 342], "kinetic_energy_percent": {"F": 81}}, {"branches": 12, "range_cm-1": [398, 476], "kinetic_energy_percent": {"O": 98}}, {"branches": 6, "range_cm-1": [533, 557], "kinetic_energy_percent": {"O": 77, "P": 23}}, {"branches": 6, "range_cm-1": [568, 584], "kinetic_energy_percent": {"O": 76, "P": 23}}, {"branches": 6, "range_cm-1": [591, 619], "kinetic_energy_percent": {"O": 77, "P": 22}}, {"branches": 6, "range_cm-1": [950, 955], "kinetic_energy_percent": {"O": 99}}, {"branches": 18, "range_cm-1": [997, 1134], "kinetic_energy_percent": {"O": 58, "P": 42}}], "zero_point_energy_meV_per_atom": 77.8, "vibrational_free_energy_meV_per_atom": {"50 K": 78, "100 K": 76, "200 K": 65, "298 K": 47, "600 K": -41, "1000 K": -211}, "vibrational_entropy_J_per_K_mol_atoms": {"50 K": 1.6, "100 K": 5.9, "200 K": 14.1, "298 K": 20.6, "600 K": 34.7, "1000 K": 46.5}, "isochoric_heat_capacity_J_per_K_mol_atoms": {"50 K": 3.6, "100 K": 9.0, "200 K": 14.7, "298 K": 17.8, "600 K": 22.2, "1000 K": 23.8}, "isochoric_specific_heat_at_298_K_J_per_g_K": 0.501, "mean_on_site_force_constant_N_per_m": {"Na": 43, "Sr": 124, "Gd": 211, "P": 1027, "O": 325, "F": 76}, "rms_displacement_along_one_axis_at_298_K_Å": {"Na": 0.124, "Sr": 0.087, "Gd": 0.071, "P": 0.072, "O": 0.101, "F": 0.136}, "rms_displacement_along_one_axis_at_0_K_Å": {"Na": 0.069, "Sr": 0.041, "Gd": 0.031, "P": 0.04, "O": 0.06, "F": 0.071}, "rms_displacement_by_axis_at_298_K_Å": {"Na": {"c": 0.101, "perpendicular to c": 0.135}, "Sr": {"c": 0.082, "perpendicular to c": 0.089}, "Gd": {"c": 0.069, "perpendicular to c": 0.072}, "P": {"c": 0.072, "perpendicular to c": 0.071}, "O": {"c": 0.099, "perpendicular to c": 0.101}, "F": {"c": 0.187, "perpendicular to c": 0.102}}}, "ground_state": {"method": "r²SCAN", "program": "dft", "energy_above_hull_meV_per_atom": 0, "magnetic_order": "ferromagnetic", "kind_of_order_is_decided_in_this_method": false}, "notes_on_the_results": {"notes": ["The optical frequencies at Γ are without the shift of the longitudinal modes, which takes none above the highest.", "The zone's boundary is listed only where a wave doubles the cell. The softest mode there has 35% of its kinetic energy on Sr, 27% on O, 22% on Gd and 13% on P, and moves the atoms mostly along c. O moves furthest.", "The forces are those of its calculated ferromagnetic order at 0 K.", "The remaining notes are on the crystal's structure and ground state.", "The magnetic order is undecided, since the lowest states are too close to rank with confidence."]}, "run_times": {"this_property": ["r²SCAN single point, 192 runs (spin-polarised): from 22 s (42 atoms, 24 k-points) to 2.2 min (84 atoms, 12 k-points) on 16 vCPUs, summing to 3.3 h.", "PBEsol single point, 2 runs (42 atoms, spin-polarised): 11 s (24 k-points) and 22 s (96 k-points) on 16 vCPUs (AMD EPYC).", "PBEsol relaxation (42 atoms, 24 k-points, spin-polarised, 5 steps): 18 s on 16 vCPUs (AMD EPYC).", "PBEsol single point with band energies, 3 runs (42 atoms, 96 k-points, spin-polarised): from 30 s (bands at 26 k-points) to 43 s (bands at 38 k-points) on 16 vCPUs (AMD EPYC), summing to 1.8 min.", "PBEsol DFPT permittivity and Born charges with their ground state (42 atoms, 24 k-points, further k-points of its own for the field's response, spin-polarised): 97 s on 16 vCPUs (AMD EPYC).", "phonopy, phonon spectrum and thermal properties from given force constants (42 atoms): 19 s on 4 vCPUs (AMD EPYC).", "phonopy, phonon density of states from given force constants (42 atoms): 8 s on 4 vCPUs (AMD EPYC).", "phonopy, phonon dispersion from given force constants (42 atoms): 2 s on 4 vCPUs (AMD EPYC).", "Together these used 54 vCPU-hours."]}}